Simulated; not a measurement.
{"material": "LaScO₃/Ba₀.₅Sr₀.₅TiO₃ on LaScO₃(001)", "family": "junctions of perovskite oxides", "design": {"substrate": "LaScO3", "face": "001", "first": "LaScO3", "second": "Ba0.5Sr0.5TiO3"}, "junction": "LaScO₃/Ba₀.₅Sr₀.₅TiO₃ on LaScO₃(001)", "structure": "perovskite", "substrate": "LaScO₃", "face": "(001)", "method": {"program": "dft", "version": "0.2.0 for most permittivities and relaxations of superlattices", "settings": "PAW at 520 eV. Each layer is relaxed in r²SCAN as a strained bulk crystal. Its band edges are those of a dielectric-dependent hybrid, which is PBE0 with its share of exact exchange set once to the inverse of the layer's electronic permittivity in r²SCAN. r²SCAN adds the shifts from a finer k-mesh and from spin–orbit coupling. The potentials at the atoms of an r²SCAN superlattice line up the two layers, whose middles are held while the interfaces relax, and the barriers are the mean of its two interfaces'."}, "check_against_measurements": {"summary": "The barrier for holes was compared with five measured junctions (Schafranek et al., 2011; Treske et al., 2015; Baniecki et al., 2017; Kim et al., 2019; Hoffmann et al., 2026), which are too few for a verdict. Two of the five are photoemission values that their authors think 0.3 and 0.4 eV too small, and two more junctions were left out since laboratories disagree. Its mean error was 0.58 eV in a value, more than the measured values' mean size of 0.34 eV, and 0.43 eV in a change between two junctions, which beats predicting no change (0.73 eV) only through one of the five. Two barriers calculated as 1.1 eV were measured as 0.16 and 0.30 eV, and one calculated as −0.54 eV as 0.15 eV. HSE06, which hadn't been chosen beforehand, did better on the same five, with 0.37 eV in a value and 0.16 eV in a change. The barrier for electrons did worse than predicting no change, with a mean error of 1.2 eV on six junctions, whose values were derived from valence offsets and gaps, or from tunnelling fits that their authors call underestimates (Kim et al., 2017 and 2019; Cho et al., 2021). Alloys and the gaps are unchecked.", "properties": {"barrier for holes": {"bar": "missed, with too few cases, an error in a change of 0.43 eV, against a bar of 0.35 and 0.73 for predicting no change, and an error in a value of 0.58 eV, against a bar of 0.17", "least_change_taken_as_resolved": "0.75 eV"}}, "failed": {"barrier for electrons": "an error in a change of 0.83 eV, against a bar of 0.13 and 0.27 for predicting no change"}}, "warnings": "An alloy is one small ordered cell, the interfaces are undoped, and the atoms don't vibrate. Whether a layer could be grown, or would relax its strain, separate or take another structure, is untested. Each bulk layer keeps a centre of inversion, so a ferroelectric is calculated unpolarised. The superlattice's free planes can polarise. In five junctions with a titanate, barring their moves in the plane changed the r²SCAN line-up by up to 0.05 eV. Relaxed in the DFT code's r²SCAN, eleven alloys' lattice constants lay from 0.1% below to 0.8% above the interpolated ones, so an alloy's strains can be out by that much. Two B cations in equal amounts are in rock-salt order, whose gap may be far from a random alloy's. The layers share an AO plane at one interface and a BO₂ plane at the other, and the barriers are the mean of the two. Those planes leave no charge even where the cations' valences differ, so any electron gas is left out.", "definitions": "The barrier for electrons is the second layer's conduction edge less the first's, and that for holes is the first's valence edge less the second's. Of the four methods, the last is the result, and the only one that the check against measurements speaks of. The substrate only sets the lattice in the plane. Strain is positive under tension, against a lattice that in an alloy is interpolated linearly between calculated ones.", "barriers_from_the_first_layer_into_the_second_eV": {"r²SCAN": {"electrons": -2.185, "holes": -0.195}, "HSE06": {"electrons": -2.459, "holes": -0.192}, "dielectric-dependent hybrid": {"electrons": -2.58, "holes": -0.456}, "that hybrid with spin–orbit coupling": {"electrons": -2.59, "holes": -0.449}}, "calculated_alignment": "straddling (type I)", "layers": [{"material": "LaScO₃", "is_an_ordered_model_of_an_alloy": false, "strains_along_the_cell_vectors_in_the_plane_percent": [0.0, 0.0], "principal_strains_in_the_plane_percent": [0.0, 0.0], "strain_along_the_growth_percent": -0.12, "mean_bonds_A": {"Sc–O": 2.104}, "mean_B_O_B_angles_degrees": {"in the plane": 149.3, "across the plane": 147.5}, "electronic_permittivity_r2scan": 4.64, "share_of_exact_exchange": 0.216, "orbitals_of_the_edges_r2scan": {"valence": {"O 2p": 0.96, "La 5p": 0.011, "La 5d": 0.019, "La 4f": 0.006}, "conduction": {"O 2p": 0.022, "Sc 3d": 0.63, "La 5d": 0.099, "La 4f": 0.249}}, "gap_eV": {"r²SCAN": 4.437, "HSE06": 5.776, "dielectric-dependent hybrid": 6.172, "that hybrid with spin–orbit coupling": 6.168}, "structure_before_relaxing_A": {"symbols": ["O", "O", "O", "O", "O", "O", "O", "O", "O", "O", "O", "O", "Sc", "Sc", "Sc", "Sc", "La", "La", "La", "La"], "cell": [[5.733, 0.0, 0.0], [0.0, 5.733, 0.0], [0.0, 0.0, 8.107]], "positions": [[1.289925, 1.576575, -0.202692], [4.156425, 1.289925, 0.202692], [1.576575, 4.443075, -0.202692], [4.443075, 4.156425, 0.202692], [0.286626, 0.0, 2.02675], [2.579874, 2.8665, 2.02675], [1.289925, 1.576575, 4.256192], [4.156425, 1.289925, 3.850808], [1.576575, 4.443075, 4.256192], [4.443075, 4.156425, 3.850808], [-0.286626, 0.0, 6.08025], [3.153126, 2.8665, 6.08025], [0.0, 0.0, 0.0], [2.8665, 2.8665, 0.0], [0.0, 0.0, 4.0535], [2.8665, 2.8665, 4.0535], [2.8665, 0.0, 2.02675], [0.0, 2.8665, 2.02675], [2.8665, 0.0, 6.08025], [0.0, 2.8665, 6.08025]]}, "structure_after_relaxing_A": {"symbols": ["O", "O", "O", "O", "O", "O", "O", "O", "O", "O", "O", "O", "Sc", "Sc", "Sc", "Sc", "La", "La", "La", "La"], "cell": [[5.733, 0.0, 0.0], [0.0, 5.733, 0.0], [0.0, 0.0, 8.097501]], "positions": [[1.182107, 1.69116, 7.6738], [4.048607, 1.17534, 0.423701], [1.684393, 4.55766, 7.6738], [4.550893, 4.04184, 0.423701], [0.56364, 0.175148, 2.024375], [2.30286, 3.041648, 2.024375], [1.182107, 1.69116, 4.472452], [4.048607, 1.17534, 3.625049], [1.684393, 4.55766, 4.472452], [4.550893, 4.04184, 3.625049], [5.16936, -0.175148, 6.073126], [3.43014, 2.691352, 6.073126], [0.0, 0.0, -0.0], [2.8665, 2.8665, -0.0], [0.0, 0.0, 4.048751], [2.8665, 2.8665, 4.048751], [2.921745, -0.229547, 2.024375], [-0.055245, 2.636953, 2.024375], [2.811255, 0.229547, 6.073126], [0.055245, 3.096047, 6.073126]]}}, {"material": "Ba₀.₅Sr₀.₅TiO₃", "is_an_ordered_model_of_an_alloy": true, "strains_along_the_cell_vectors_in_the_plane_percent": [2.63, 2.63], "principal_strains_in_the_plane_percent": [2.63, 2.63], "strain_along_the_growth_percent": -1.63, "mean_bonds_A": {"Ti–O": 1.999}, "mean_B_O_B_angles_degrees": {"in the plane": 178.2, "across the plane": 179.8}, "electronic_permittivity_r2scan": 5.9, "share_of_exact_exchange": 0.169, "orbitals_of_the_edges_r2scan": {"valence": {"O 2p": 0.998}, "conduction": {"Ti 3d": 0.999}}, "gap_eV": {"r²SCAN": 2.057, "HSE06": 3.125, "dielectric-dependent hybrid": 3.135, "that hybrid with spin–orbit coupling": 3.129}, "structure_before_relaxing_A": {"symbols": ["O", "O", "O", "O", "O", "O", "O", "O", "O", "O", "O", "O", "Ti", "Ti", "Ti", "Ti", "Ba", "Sr", "Ba", "Sr"], "cell": [[5.733, 0.0, 0.0], [0.0, 5.733, 0.0], [0.0, 0.0, 7.777831]], "positions": [[1.289925, 1.576575, -0.194441], [4.156425, 1.289925, 0.194441], [1.576575, 4.443075, -0.194441], [4.443075, 4.156425, 0.194441], [0.286657, 0.0, 1.944458], [2.579843, 2.8665, 1.944458], [1.289925, 1.576575, 4.083356], [4.156425, 1.289925, 3.694475], [1.576575, 4.443075, 4.083356], [4.443075, 4.156425, 3.694475], [-0.286657, 0.0, 5.833373], [3.153157, 2.8665, 5.833373], [0.0, 0.0, 0.0], [2.8665, 2.8665, 0.0], [0.0, 0.0, 3.888915], [2.8665, 2.8665, 3.888915], [2.8665, 0.0, 1.944458], [0.0, 2.8665, 1.944458], [2.8665, 0.0, 5.833373], [0.0, 2.8665, 5.833373]]}, "structure_after_relaxing_A": {"symbols": ["O", "O", "O", "O", "O", "O", "O", "O", "O", "O", "O", "O", "Ti", "Ti", "Ti", "Ti", "Ba", "Sr", "Ba", "Sr"], "cell": [[5.733, 0.0, 0.0], [0.0, 5.733, 0.0], [0.0, 0.0, 7.771045]], "positions": [[1.410404, 1.456095, 7.76959], [4.323067, 1.456529, 0.00194], [1.409933, 4.276471, 7.769106], [4.322596, 4.276905, 0.001456], [0.00239, -6e-05, 1.942761], [2.863682, 2.86683, 1.942761], [1.410404, 1.456095, 3.886979], [4.323067, 1.456529, 3.883583], [1.409933, 4.276471, 3.887462], [4.322596, 4.276905, 3.884067], [5.73061, 6e-05, 5.828284], [2.869318, 2.86617, 5.828284], [0.0, 0.0, 0.0], [2.8665, 2.8665, 0.0], [0.0, 0.0, 3.885523], [2.8665, 2.8665, 3.885523], [2.866439, -4e-05, 1.942761], [0.000889, 2.867029, 1.942761], [2.866561, 4e-05, 5.828284], [-0.000889, 2.865971, 5.828284]]}}], "superlattice": {"thicknesses_A": {"Ba₀.₅Sr₀.₅TiO₃": 21.4, "LaScO₃": 26.3}, "atoms_held": [1, 3, 6, 8, 11, 14, 17, 20, 23, 26, 29, 31, 34, 36, 39, 42, 45, 48, 51, 53, 56, 59, 63, 66, 70, 73, 76, 79, 82, 85, 89, 92, 95, 98, 102, 105, 108, 111, 115, 118], "structure_before_relaxing_A": {"symbols": ["O", "O", "O", "O", "O", "O", "O", "O", "O", "O", "O", "O", "O", "O", "O", "O", "O", "O", "O", "O", "O", "O", "O", "O", "O", "O", "O", "O", "O", "O", "O", "O", "O", "Ti", "Ti", "Ti", "Ti", "Ti", "Ti", "Ti", "Ti", "Ti", "Ti", "Ti", "Ba", "Ba", "Ba", "Sr", "Sr", "Sr", "Ba", "Ba", "Sr", "Sr", "Sr", "O", "O", "O", "O", "O", "O", "O", "O", "O", "O", "O", "O", "O", "O", "O", "O", "O", "O", "O", "O", "O", "O", "O", "O", "O", "O", "O", "O", "O", "O", "O", "O", "O", "O", "O", "O", "O", "O", "O", "Sc", "Sc", "Sc", "Sc", "Sc", "Sc", "Sc", "Sc", "Sc", "Sc", "Sc", "Sc", "Sc", "La", "La", "La", "La", "La", "La", "La", "La", "La", "La", "La", "La", "La"], "cell": [[5.733, 0.0, 0.0], [0.0, 5.733, 0.0], [0.0, 0.0, 47.687252]], "positions": [[1.410404, 1.456095, 47.685797], [1.410404, 1.456095, 7.76959], [1.410404, 1.456095, 15.540635], [4.323067, 1.456529, 7.772985], [4.323067, 1.456529, 15.54403], [1.409933, 4.276471, 47.685313], [1.409933, 4.276471, 7.769106], [1.409933, 4.276471, 15.540151], [4.322596, 4.276905, 7.772501], [4.322596, 4.276905, 15.543546], [0.00239, 5.73294, 1.942761], [0.00239, 5.73294, 9.713806], [0.00239, 5.73294, 17.484851], [2.863682, 2.86683, 1.942761], [2.863682, 2.86683, 9.713806], [2.863682, 2.86683, 17.484851], [1.410404, 1.456095, 3.886979], [1.410404, 1.456095, 11.658024], [1.410404, 1.456095, 19.429069], [4.323067, 1.456529, 3.883583], [4.323067, 1.456529, 11.654628], [4.323067, 1.456529, 19.425673], [1.409933, 4.276471, 3.887462], [1.409933, 4.276471, 11.658507], [1.409933, 4.276471, 19.429552], [4.322596, 4.276905, 3.884067], [4.322596, 4.276905, 11.655112], [4.322596, 4.276905, 19.426157], [5.73061, 6e-05, 5.828284], [5.73061, 6e-05, 13.599329], [2.869318, 2.86617, 5.828284], [2.869318, 2.86617, 13.599329], [2.869318, 2.86617, 21.370374], [-0.0, -0.0, -0.0], [-0.0, -0.0, 7.771045], [-0.0, -0.0, 15.54209], [2.8665, 2.8665, 7.771045], [2.8665, 2.8665, 15.54209], [-0.0, -0.0, 3.885523], [-0.0, -0.0, 11.656568], [-0.0, -0.0, 19.427613], [2.8665, 2.8665, 3.885523], [2.8665, 2.8665, 11.656568], [2.8665, 2.8665, 19.427613], [2.866439, 5.73296, 1.942761], [2.866439, 5.73296, 9.713806], [2.866439, 5.73296, 17.484851], [0.000889, 2.867029, 1.942761], [0.000889, 2.867029, 9.713806], [0.000889, 2.867029, 17.484851], [2.866561, 4e-05, 5.828284], [2.866561, 4e-05, 13.599329], [5.732111, 2.865971, 5.828284], [5.732111, 2.865971, 13.599329], [5.732111, 2.865971, 21.370374], [1.182107, 1.69116, 22.971048], [1.182107, 1.69116, 31.068549], [1.182107, 1.69116, 39.16605], [4.048607, 1.17534, 23.81845], [4.048607, 1.17534, 31.915951], [4.048607, 1.17534, 40.013452], [4.048607, 1.17534, 0.423701], [1.684393, 4.55766, 22.971048], [1.684393, 4.55766, 31.068549], [1.684393, 4.55766, 39.16605], [4.550893, 4.04184, 23.81845], [4.550893, 4.04184, 31.915951], [4.550893, 4.04184, 40.013452], [4.550893, 4.04184, 0.423701], [0.56364, 0.175148, 25.419124], [0.56364, 0.175148, 33.516625], [0.56364, 0.175148, 41.614126], [2.30286, 3.041648, 25.419124], [2.30286, 3.041648, 33.516625], [2.30286, 3.041648, 41.614126], [1.182107, 1.69116, 27.867201], [1.182107, 1.69116, 35.964702], [1.182107, 1.69116, 44.062203], [4.048607, 1.17534, 27.019798], [4.048607, 1.17534, 35.117299], [4.048607, 1.17534, 43.2148], [1.684393, 4.55766, 27.867201], [1.684393, 4.55766, 35.964702], [1.684393, 4.55766, 44.062203], [4.550893, 4.04184, 27.019798], [4.550893, 4.04184, 35.117299], [4.550893, 4.04184, 43.2148], [5.16936, 5.557852, 21.370374], [5.16936, 5.557852, 29.467875], [5.16936, 5.557852, 37.565376], [5.16936, 5.557852, 45.662877], [3.43014, 2.691352, 29.467875], [3.43014, 2.691352, 37.565376], [3.43014, 2.691352, 45.662877], [-0.0, -0.0, 23.394749], [-0.0, -0.0, 31.49225], [-0.0, -0.0, 39.589751], [2.8665, 2.8665, 23.394749], [2.8665, 2.8665, 31.49225], [2.8665, 2.8665, 39.589751], [2.8665, 2.8665, -0.0], [-0.0, -0.0, 27.4435], [-0.0, -0.0, 35.541001], [-0.0, -0.0, 43.638502], [2.8665, 2.8665, 27.4435], [2.8665, 2.8665, 35.541001], [2.8665, 2.8665, 43.638502], [2.921745, 5.503453, 25.419124], [2.921745, 5.503453, 33.516625], [2.921745, 5.503453, 41.614126], [5.677755, 2.636953, 25.419124], [5.677755, 2.636953, 33.516625], [5.677755, 2.636953, 41.614126], [2.811255, 0.229547, 21.370374], [2.811255, 0.229547, 29.467875], [2.811255, 0.229547, 37.565376], [2.811255, 0.229547, 45.662877], [0.055245, 3.096047, 29.467875], [0.055245, 3.096047, 37.565376], [0.055245, 3.096047, 45.662877]]}, "structure_after_relaxing_A": {"symbols": ["O", "O", "O", "O", "O", "O", "O", "O", "O", "O", "O", "O", "O", "O", "O", "O", "O", "O", "O", "O", "O", "O", "O", "O", "O", "O", "O", "O", "O", "O", "O", "O", "O", "Ti", "Ti", "Ti", "Ti", "Ti", "Ti", "Ti", "Ti", "Ti", "Ti", "Ti", "Ba", "Ba", "Ba", "Sr", "Sr", "Sr", "Ba", "Ba", "Sr", "Sr", "Sr", "O", "O", "O", "O", "O", "O", "O", "O", "O", "O", "O", "O", "O", "O", "O", "O", "O", "O", "O", "O", "O", "O", "O", "O", "O", "O", "O", "O", "O", "O", "O", "O", "O", "O", "O", "O", "O", "O", "O", "Sc", "Sc", "Sc", "Sc", "Sc", "Sc", "Sc", "Sc", "Sc", "Sc", "Sc", "Sc", "Sc", "La", "La", "La", "La", "La", "La", "La", "La", "La", "La", "La", "La", "La"], "cell": [[5.733, 0.0, 0.0], [0.0, 5.733, 0.0], [0.0, 0.0, 47.687252]], "positions": [[1.337165, 1.469072, 47.29302], [1.410404, 1.456095, 7.76959], [1.342507, 1.423691, 15.520704], [4.323067, 1.456529, 7.772985], [4.26942, 1.493368, 15.594559], [1.519217, 4.449774, 47.271338], [1.409933, 4.276471, 7.769106], [1.344833, 4.303391, 15.510257], [4.322596, 4.276905, 7.772501], [4.25319, 4.248839, 15.594161], [0.162797, 5.703117, 1.90605], [0.00239, 5.73294, 9.713806], [0.081102, 5.683156, 17.509841], [2.66664, 2.832161, 1.984789], [2.863682, 2.86683, 9.713806], [2.691121, 2.850185, 17.497511], [1.383008, 1.398776, 3.951072], [1.410404, 1.456095, 11.658024], [1.393916, 1.38254, 19.648996], [4.367705, 1.403183, 3.817077], [4.323067, 1.456529, 11.654628], [4.337446, 1.39847, 19.305742], [1.409552, 4.227108, 3.952959], [1.409933, 4.276471, 11.658507], [1.56296, 4.307493, 19.658252], [4.262992, 4.225829, 3.816468], [4.322596, 4.276905, 11.655112], [4.347076, 4.21337, 19.295538], [5.696581, -0.041407, 5.828184], [5.73061, 6e-05, 13.599329], [2.904081, 2.841598, 5.843051], [2.869318, 2.86617, 13.599329], [3.210764, 2.721245, 21.319434], [-0.055307, 0.043651, -0.054739], [0.0, 0.0, 7.771045], [0.138631, 0.013034, 15.554068], [2.8665, 2.8665, 7.771045], [2.998962, 2.878644, 15.564444], [0.020413, 0.159284, 3.87958], [0.0, 0.0, 11.656568], [-0.030565, 0.165682, 19.468749], [2.827722, 3.014264, 3.870647], [2.8665, 2.8665, 11.656568], [2.94823, 3.039375, 19.468073], [2.869018, 5.771563, 1.928912], [2.866439, 5.73296, 9.713806], [2.882699, 5.772839, 17.490732], [-0.013174, 2.946082, 2.018776], [0.000889, 2.867029, 9.713806], [0.078139, 2.940448, 17.454138], [2.873736, 0.033157, 5.842958], [2.866561, 4e-05, 13.599329], [5.711419, 2.932766, 5.869316], [5.732111, 2.865971, 13.599329], [5.771011, 3.031608, 21.369494], [1.219967, 1.663493, 23.053475], [1.182107, 1.69116, 31.068549], [1.184715, 1.688753, 39.163684], [4.04802, 1.149241, 23.705928], [4.048607, 1.17534, 31.915951], [4.052332, 1.178848, 40.01886], [4.33561, 1.332126, 0.070096], [1.781579, 4.619299, 23.029579], [1.684393, 4.55766, 31.068549], [1.683663, 4.55694, 39.165449], [4.576968, 4.030264, 23.776149], [4.550893, 4.04184, 31.915951], [4.549777, 4.044747, 40.021485], [4.507085, 4.223549, 0.105984], [0.555125, 0.159039, 25.419765], [0.56364, 0.175148, 33.516625], [0.562404, 0.177984, 41.613411], [2.32013, 3.04565, 25.416055], [2.30286, 3.041648, 33.516625], [2.302376, 3.039607, 41.606061], [1.193917, 1.686551, 27.863313], [1.182107, 1.69116, 35.964702], [1.157754, 1.708921, 44.054683], [4.059915, 1.181921, 26.99168], [4.048607, 1.17534, 35.117299], [4.029075, 1.145492, 43.243014], [1.686976, 4.552898, 27.868649], [1.684393, 4.55766, 35.964702], [1.719092, 4.585532, 44.03258], [4.558642, 4.04144, 27.004994], [4.550893, 4.04184, 35.117299], [4.572568, 4.022473, 43.247545], [5.337693, 5.633221, 21.323314], [5.168833, 5.558334, 29.464442], [5.16936, 5.557852, 37.565376], [5.272298, 5.609181, 45.672898], [3.436571, 2.688939, 29.464926], [3.43014, 2.691352, 37.565376], [3.368892, 2.724645, 45.616723], [0.057657, -0.015736, 23.400434], [0.0, 0.0, 31.49225], [0.000181, 0.000841, 39.587757], [2.847408, 2.865894, 23.404529], [2.8665, 2.8665, 31.49225], [2.867339, 2.866354, 39.586266], [2.902417, 2.922655, -0.062811], [0.002942, -0.001018, 27.437914], [0.0, 0.0, 35.541001], [0.019956, -0.010779, 43.632177], [2.878729, 2.869259, 27.439279], [2.8665, 2.8665, 35.541001], [2.849865, 2.858263, 43.624783], [2.934572, 5.507843, 25.384814], [2.921745, 5.503453, 33.516625], [2.923587, 5.498986, 41.615351], [5.691867, 2.635927, 25.389812], [5.677755, 2.636953, 33.516625], [5.676351, 2.633472, 41.62217], [2.863781, 0.222368, 21.431174], [2.810161, 0.228471, 29.462809], [2.811255, 0.229547, 37.565376], [2.831167, 0.18927, 45.656067], [0.062404, 3.094954, 29.458797], [0.055245, 3.096047, 37.565376], [0.016742, 3.038488, 45.715363]]}}, "run_times": ["r²SCAN relaxation of a strained layer in the DFT code, 4 runs (20 atoms): 37 to 60 s each on 16 vCPUs (AMD EPYC, Intel Xeon).", "r²SCAN bands and permittivity of a strained layer in the DFT code, 2 runs (20 atoms): 61 to 140 s each on 16 vCPUs (AMD EPYC, Intel Xeon).", "r²SCAN, HSE06, dielectric-dependent hybrid and spin–orbit levels of a strained layer in the DFT code, 2 runs (20 atoms): 133 to 180 s each on 16 vCPUs (AMD EPYC).", "r²SCAN relaxation of the superlattice (120 atoms): 332 s on 16 vCPUs (AMD EPYC)."]}